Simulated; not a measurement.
{"formula": "KSr(NH2)3", "space_group": "P2_1/c", "property": "refractive index and optical absorption", "method": {"name": "r²SCAN by independent particles, moved to HSE06's gap, without excitons, local fields, phonons or spin–orbit coupling", "program": "dft", "known_error": "In our tests on 54 crystals with direct gaps over 1.2 eV, it missed the refractive index measured below the gap by 3% on average, while Abbe numbers were about a quarter too high, and absorption near the edge was often only half the measured."}, "notes": ["The onsets share the error of HSE06's gap. In our tests on 150 semiconductors to which it gave 1 to 4 eV, HSE06 missed the measured gap by 0.3 eV on average, and was up to about 1 eV too narrow in ionic ones.", "The remaining notes are on the crystal's structure and ground state.", "The gap in r²SCAN is typically 20 to 30% too narrow, by our tests."], "structure": {"cell": {"a": 6.808, "b": 11.582, "c": 7.097, "beta": 109.45}, "sites": [["K", "4e", 0.2384, 0.0832, 0.111], ["Sr", "4e", 0.3575, 0.7388, 0.5892], ["N", "4e", 0.1057, 0.6518, 0.7574], ["N", "4e", 0.3114, 0.5823, 0.3154], ["N", "4e", 0.3623, 0.1749, 0.5449], ["H", "4e", 0.0685, 0.5843, 0.8317], ["H", "4e", 0.0256, 0.2019, 0.7768], ["H", "4e", 0.1562, 0.5851, 0.2322], ["H", "4e", 0.2138, 0.1682, 0.5478], ["H", "4e", 0.3479, 0.5002, 0.2863], ["H", "4e", 0.4064, 0.09, 0.5546]], "relaxed_in": "r²SCAN", "starting_structure": "a guess, made by putting other elements into another crystal's structure, and relaxing or resizing it with learned potentials"}, "values": {"refractive_index_at_long_wavelengths": 1.62, "electronic_permittivity": 2.64, "refractive_index_at_589_nm": 1.65, "refractive_index_at_589_nm_by_polarisation": {"along b": 1.62, "nearly perpendicular to the bc plane": 1.63, "at 3° from c": 1.71}, "birefringence_at_long_wavelengths": 0.068, "birefringence_at_589_nm": 0.089, "abbe_number": 29, "onset_of_direct_absorption_at_1_per_μm_eV": 3.65, "onset_above_band_gap_eV": 0.1, "onset_of_direct_absorption_at_10_per_μm_eV": 5.79, "direct_absorption_at_589_nm_per_μm": 0, "efficiency_of_an_ideal_solar_cell_0.5_μm_thick_by_direct_absorption_percent": 0.7}, "ground_state": {"method": "r²SCAN", "program": "dft", "energy_above_hull_meV_per_atom": 0, "magnetic_order": "none"}, "notes_on_the_results": {"notes": ["Every transition is moved up by 0.87 eV, which makes the least direct gap 3.62 eV, as in HSE06. The band gap in HSE06 is 3.55 eV, and without phonons nothing is absorbed between the two.", "The transition across r²SCAN's least direct gap, at Γ, is allowed: its Kane energy 2|p|²/m is 1.47 eV, as a mean over polarisations.", "Some polarisation reaches 1 per μm at 3.62 eV, and at 4.25 eV all of them do, a spread of 0.63 eV. The first polarisation lies nearly perpendicular to the ab plane and the last along b, 90° apart.", "Up to 11 eV, the mean ε₂, smoothed by 0.1 eV, has a peak of 1.8 at 7.3 eV."]}, "run_times": {"this_property": ["HSE06 single point with band energies (44 atoms, 18 k-points, bands at 6 k-points): 33 s on 32 vCPUs (Intel Xeon).", "r²SCAN single point with independent-particle optics (44 atoms, 32 k-points, 219 bands, k·p interpolation between the k-points): 53 s on 16 vCPUs (Intel Xeon).", "r²SCAN single point with independent-particle optics (44 atoms, 32 k-points, 1 k-point for the optics, 86 empty bands): 23 s on 16 vCPUs (Intel Xeon).", "Together these used 38 vCPU-minutes."]}}